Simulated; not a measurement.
{"formula": "RbGa2P5O16", "space_group": "Pc", "property": "band gap", "method": {"name": "HSE06, without phonons or spin–orbit coupling, but for the values that name the coupling", "program": "dft"}, "values": {"band_gap_eV": 6.7, "gap_type": "direct", "valence_top_at": "Γ", "conduction_bottom_at": "Γ", "least_direct_gap_eV": 6.7, "band_gap_with_spin_orbit_eV": 6.7}, "structure": {"cell": {"a": 7.41, "b": 9.221, "c": 10.209, "beta": 112.09}, "sites": [["Rb", "2a", 0.0032, 0.2033, 0.0069], ["Ga", "2a", 0.0625, 0.3687, 0.6021], ["Ga", "2a", 0.6218, 0.1384, 0.2094], ["P", "2a", 0.3755, 0.137, 0.6115], ["P", "2a", 0.4241, 0.2944, 0.8686], ["P", "2a", 0.477, 0.4565, 0.2284], ["P", "2a", 0.7136, 0.126, 0.5397], ["P", "2a", 0.8771, 0.4156, 0.2693], ["O", "2a", 0.1745, 0.1976, 0.5464], ["O", "2a", 0.2058, 0.2953, 0.8058], ["O", "2a", 0.3058, 0.4788, 0.6134], ["O", "2a", 0.3817, 0.024, 0.139], ["O", "2a", 0.4736, 0.2974, 0.2569], ["O", "2a", 0.4923, 0.177, 0.5169], ["O", "2a", 0.4995, 0.2156, 0.7582], ["O", "2a", 0.5075, 0.4554, 0.8715], ["O", "2a", 0.5255, 0.2295, 0.0093], ["O", "2a", 0.6657, 0.4941, 0.198], ["O", "2a", 0.701, 0.0626, 0.3997], ["O", "2a", 0.7662, 0.0116, 0.655], ["O", "2a", 0.8342, 0.2614, 0.586], ["O", "2a", 0.8476, 0.2537, 0.2507], ["O", "2a", 0.9531, 0.4637, 0.4218], ["O", "2a", 0.9924, 0.4659, 0.1841]], "relaxed_in": "r²SCAN", "starting_structure": "a measured one from the Crystallography Open Database"}, "ground_state": {"method": "r²SCAN", "program": "dft", "energy_above_hull_meV_per_atom": 0, "band_gap_eV": 5.51, "magnetic_order": "none"}, "notes_on_the_results": {"notes": ["Spin–orbit coupling doesn't change the gap in r²SCAN on this structure, and so is taken not to change HSE06's."], "on_the_method": {"known_error": "In our tests on 19 crystals other than halides to which it gave over 6 eV, HSE06 missed the measured gap, mostly an edge of absorption, by 0.65 eV on average, and was usually too narrow."}}, "run_times": {"this_property": ["HSE06 single point with band energies (48 atoms, 12 k-points, bands at 6 k-points): 47 s on 32 vCPUs (AMD EPYC).", "r²SCAN+SOC single point with band energies (48 atoms, 20 k-points, with a search for the band edges over many further k-points): 5.5 min on 16 vCPUs (AMD EPYC).", "Together these used 1.9 vCPU-hours.", "Of these, the runs added for a study of the band edges with spin–orbit coupling (methods run: r²SCAN+SOC) used 89 vCPU-minutes.", "A calculation may also rest on runs that weren't added for it."]}}